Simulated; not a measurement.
{"formula": "Sc2CuAu2ZnAl2", "space_group": "P-4m2", "property": "optical response and colour of a metal", "method": {"name": "r²SCAN", "program": "dft", "known_error": "In our tests on 21 metals, its reflectance near 633 nm missed the measured one by 4 percentage points in the median, but by 19 to 28 in copper, TiN and AuAl₂, and in an earlier test by 38 in VN."}, "notes": ["The spectrum is that of independent particles, without local fields or spin–orbit coupling. The free electrons' damping isn't calculated, but taken as 0.1 eV. The transitions between bands are smeared by 0.1 eV, and their lifetimes, which would smooth peaks and dips, are left out.", "A reflectance is a flat surface's at normal incidence, and the colour is that of its mirror reflection in daylight. They and ε are means over polarisations. The film is free-standing and has that mean ε, and the sunlight is AM1.5G. The sphere is far smaller than the wavelength, and a value for a range is a mean over photon energy.", "r²SCAN puts the filled d bands of Au too high, so any transitions from them begin too low, in a true metal by some tenths of an eV.", "The lowest plasmon is taken as the first energy at which ε₁ rises through zero with an ε₂ under 2, or under 5 if that zero is sharp. The strongest peak of energy loss can lie far higher. Over 8 eV ε₁ often grazes zero, so the plasmon can be many eV wide, and another zero could have counted. Its energy hasn't been tested against measurement."], "structure": {"cell": {"a": 4.531, "c": 6.414}, "sites": [["Sc", "2g", 0, 0.5, 0.2476], ["Cu", "1a", 0, 0, 0], ["Au", "1b", 0.5, 0.5, 0], ["Au", "1d", 0, 0, 0.5], ["Zn", "1c", 0.5, 0.5, 0.5], ["Al", "2g", 0, 0.5, 0.7579]], "relaxed_in": "r²SCAN", "starting_structure": "a calculated one from the Open Quantum Materials Database"}, "values": {"unscreened_plasma_energy_of_free_electrons_eV": 4.65, "least_unscreened_plasma_energy_over_polarisations_eV": 4.58, "polarisation_of_plasmon_and_onset": "none, as they are those of the mean ε", "lowest_plasmon_eV": 13.9, "interband_onset_eV": null, "reflectance_percent": {"450 nm": 49, "550 nm": 52, "633 nm": 61, "650 nm": 62}, "permittivity_at_633_nm": {"ε1": -6.3, "ε2": 20}, "interband_ε2": {"0.5 eV": 15, "0.75 eV": 24, "1 eV": 25, "1.25 eV": 28, "1.5 eV": 32, "2 eV": 19, "3 eV": 12, "5 eV": 8.5}, "plasmonic_quality_−ε1/ε2_at_633_nm": 0.31, "colour_CIELAB": {"L*": 78, "a*": 3, "b*": 5, "C*": 6}, "sunlight_absorbed_by_an_opaque_piece_percent": 43, "daylight_through_a_10_nm_film_percent": 26, "width_of_hyperbolic_range_eV": 0.0, "absorption_of_a_small_sphere_in_water_um2_per_um3": {"400 to 700 nm": 17, "700 to 1350 nm": 4.5}, "mean_interband_ε2_from_800_to_2500_nm": 25}, "ground_state": {"method": "r²SCAN", "program": "dft", "energy_above_hull_meV_per_atom": 57, "magnetic_order": "none"}, "notes_on_the_results": {"notes": ["The free electrons' plasma energy is 4.65 eV (4.7 across c and 4.6 along c). The mean ε₁ first rises through zero at 0.87 eV, but with an ε₂ of 26 that is too damped to count as a plasmon. The lowest zero that is sharp, or has little loss, is the plasmon at 13.90 eV.", "Up to 8 eV, the mean ε₂ of the transitions between bands has local peaks of 33 at 1.4 eV, 14 at 3.7 eV and 5.8 at 7.2 eV. It is already over 1 at 0.3 eV, the lowest energy that is looked at, so no onset is given. A clear window, in which it stays under 1 just above the plasmon, is looked for only where the plasmon lies under 5 eV.", "At 633 nm, depending on the polarisation, it reflects 60% across c and 62% along c, a contrast of 2 points.", "The absorption of a small sphere of it in water has no strong, clear peak between 0.5 and 5 eV, but rises to 62 μm² per μm³ by 5 eV. The sphere's plasmon needs ε₁ near −3.5 and a small ε₂.", "From 1.59 eV to 1.73 eV, ε₁ is negative for one polarisation and positive for another, and that is the widest of several such stretches. But to count as hyperbolic it has to be larger in size than ε₂ in both, and no such range is 0.05 eV wide. Within that stretch it comes nearest at 1.67 eV, where ε is −1.9 + 29i across c and 1.8 + 30i along c."]}, "run_times": {"this_property": ["r²SCAN single point with independent-particle optics (8 atoms, 490 k-points, 245-point k-mesh for the optics, 100 bands, k·p interpolation between the k-points): 67 s on 4 vCPUs (AMD EPYC)."]}}